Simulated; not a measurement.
{"formula": "Sr2AlSnTe5", "space_group": "Cmc2_1", "property": "electric field gradients and quadrupole couplings", "method": {"name": "r²SCAN+rVV10", "program": "dft", "known_error": "In our tests on 74 crystals, 83 quadrupole couplings of various elements lay typically 10% from the measured ones, and within 25% four times in five, though small ones can be far off."}, "notes": ["The gradients are for atoms at rest. Vzz is the tensor's principal value of largest size. A coupling is the size of eQVzz/h, for the isotope's tabulated quadrupole moment Q (Stone, IAEA, INDC(NDS)-0833, 2021). A site's number counts its element's sites in the structure's order.", "Spin–orbit coupling is left out, which can move the gradients at and beside Sn and Te. In our tests it moved some heavy elements' by next to nothing, and Bi's in Bi₂Se₃ by over half."], "caution": "Some of these results are doubtful; see the notes after them.", "values": {"sites": {"Sr1": {"Vzz_1e21_V_per_m2": -2.55, "asymmetry": 0.82, "isotope": "87Sr", "quadrupole_coupling_size_MHz": 18.8, "highest_NQR_line_MHz": 2.96}, "Sr2": {"Vzz_1e21_V_per_m2": -2.36, "asymmetry": 0.27, "isotope": "87Sr", "quadrupole_coupling_size_MHz": 17.4, "highest_NQR_line_MHz": 2.88}, "Al": {"Vzz_1e21_V_per_m2": -0.85, "asymmetry": 0.83, "Vzz_axis": "towards a neighbouring Te", "isotope": "27Al", "quadrupole_coupling_size_MHz": 3.02, "highest_NQR_line_MHz": 0.821}, "Sn": {"Vzz_1e21_V_per_m2": -3.52, "asymmetry": 0.66}, "Te1": {"Vzz_1e21_V_per_m2": 23.2, "asymmetry": 0.91}, "Te2": {"Vzz_1e21_V_per_m2": -28.8, "asymmetry": 0.4}, "Te3": {"Vzz_1e21_V_per_m2": -5.15, "asymmetry": 0.34}, "Te4": {"Vzz_1e21_V_per_m2": 33.6, "asymmetry": 0.35}, "Te5": {"Vzz_1e21_V_per_m2": 22.2, "asymmetry": 0.29}}}, "structure": {"cell": {"a": 4.31, "b": 20.304, "c": 13.547}, "sites": [["Sr", "4a", 0, 0.1093, 0], ["Sr", "4a", 0, 0.1222, 0.3697], ["Al", "4a", 0, 0.4354, 0.2377], ["Sn", "4a", 0, 0.2192, 0.6507], ["Te", "4a", 0, 0.0457, 0.6262], ["Te", "4a", 0, 0.2771, 0.9964], ["Te", "4a", 0, 0.3137, 0.3106], ["Te", "4a", 0, 0.3594, 0.6812], ["Te", "4a", 0, 0.4996, 0.4018]], "relaxed_in": "r²SCAN+rVV10", "starting_structure": "a calculated one from the Alexandria database"}, "ground_state": {"method": "r²SCAN+rVV10", "program": "dft", "energy_above_hull_meV_per_atom": 43, "magnetic_order": "none"}, "notes_on_the_results": {"notes": ["By Löwdin's projections, Al's p orbital along the axis of Vzz holds 0.62 electrons, and the two across it 0.61 each on average. These counts move charge from anions to cations, so they compare only between sites with like neighbours, and to about 0.03 electron. In our tests an imbalance of under 0.2 electron followed the gradient poorly.", "At Sr1, Sr2, Sn, Te1, Te2, Te3, Te4 and Te5, a coarser mesh of k-points may change the gradient by up to a quarter, or by 0.04 × 10²¹ V/m² where it is small.", "Where the asymmetry is near 1, Vzz's sign and axis say little."]}, "run_times": {"this_property": ["r²SCAN+rVV10 single point with electric field gradients, 2 runs (18 atoms): 51 s (144 k-points) and 95 s (432 k-points) on 16 vCPUs (Intel Xeon).", "r²SCAN+rVV10 single point (18 atoms, 144 k-points): 36 s on 16 vCPUs (AMD EPYC).", "Together these used 49 vCPU-minutes."]}}